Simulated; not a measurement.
{"formula": "Gd2Ir3Al9", "space_group": "Cmcm", "property": "surface energy and work function", "of": {"face": "(1 1 0)", "termination": "Al, with GdIr2Al5 at 0.78 Å beneath it as cut"}, "method": {"name": "r²SCAN on a slab", "program": "dft", "known_error": "In our r²SCAN tests on four faces of Fe and Ni, work functions were 0.25 to 1.0 eV too low, and Fe's mean surface energy matched measurement; other magnets' are untested."}, "notes": ["The slab was started in the crystal's magnetic order, and no other was tried at the face.", "The surface stress is rough: in our test on one face of a metal, it went from 0.8 to 1.9 N/m with the mesh and the thickness.", "The moments are sizes, for each element's outermost atoms, however deep those lie. Each is within a sphere whose radius is about 0.4 of its atom's shortest bond, so a change in that bond at the face changes the value by that alone.", "The cut breaks 22.5 Al–Al (2.68 to 2.89 Å), 11.2 Ir–Al (2.60 to 2.61 Å), 8.4 Gd–Al (3.05 Å) and 5.6 Gd–Ir (3.46 Å) bonds per nm², for the two new faces together.", "The slab is bare and stoichiometric. A learned potential (PET-OMat, with Tb for Gd) chose its cut and starting positions, from which r²SCAN relaxed it. A reconstruction may have been missed, and no other thickness was tried.", "The values leave out spin–orbit coupling.", "The remaining notes are on the crystal's structure and ground state.", "r²SCAN can choose the wrong magnetic order in a metal."], "caution": "The crystal's structure or ground state is in some doubt; see the notes after the results.", "structure": {"cell": {"a": 13.003, "b": 7.588, "c": 9.464}, "sites": [["Gd", "8g", 0.1618, 0.167, 0.25], ["Ir", "4a", 0, 0, 0], ["Ir", "8e", 0.3283, 0, 0], ["Al", "4c", 0, 0.8699, 0.25], ["Al", "8f", 0, 0.3337, 0.0473], ["Al", "8g", 0.1042, 0.5565, 0.25], ["Al", "16h", 0.1668, 0.1685, 0.5734]], "relaxed_in": "r²SCAN", "starting_structure": "a calculated one from the Materials Project", "slab": {"atoms": 112, "thickness_A": 13.1, "surface_cell": {"a": 9.46, "b": 15.05, "gamma": 90.0}}}, "values": {"surface_energy_J_per_m2": 1.75, "work_function_eV": 4.39, "tensile_surface_stress_averaged_over_directions_N_per_m": 2.6, "outer_atoms_move_out_from_slab_middle_A": {"Al": -0.07}, "moment_within_spheres_of_topmost_atoms_μB": {"Gd": 7.16}, "their_moment_within_spheres_in_the_crystal_μB": {"Gd": 7.13}}, "ground_state": {"method": "r²SCAN", "program": "dft", "energy_above_hull_meV_per_atom": 0, "magnetic_order": "antiferromagnetic", "kind_of_order_is_decided_in_this_method": false}, "notes_on_the_results": {"notes": ["The remaining notes are on the crystal's structure and ground state.", "The magnetic order is undecided, since the lowest states are too close to rank with confidence."]}, "run_times": {"this_property": ["The learned potential PET-OMat, first guess at the structure, which DFT may not use (56 atoms): 13 s on 4 vCPUs (Intel Xeon).", "The learned potential PET-OMat, screening and relaxations of candidate slabs, 7 runs: from 10 s (at most 96 atoms) to 5.7 min (at most 171 atoms, 10 faces) on 16 vCPUs, summing to 11 min.", "r²SCAN relaxation in a fixed cell, 3 runs (spin-polarised, cell with vacuum, 5 steps): from 2.0 min (56 atoms, 20 k-points) to 3.6 min (112 atoms, 15 k-points) on 16 vCPUs (AMD EPYC), summing to 8.1 min.", "r²SCAN single point, 6 runs (spin-polarised): from 1.9 min (56 atoms, 280 k-points) to 9.4 min (112 atoms, 40 k-points, cell with vacuum) on 16 vCPUs, summing to 24 min.", "Together these used 11 vCPU-hours.", "These runs were for 3 cuts of its faces together."]}}